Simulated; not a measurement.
{"formula": "Ba5Re3O15Br", "space_group": "P6_3cm", "property": "refractive index and optical absorption", "method": {"name": "r²SCAN by independent particles, moved to HSE06's gap, without excitons, local fields, phonons or spin–orbit coupling", "program": "dft", "known_error": "In our tests on 54 crystals with direct gaps over 1.2 eV, it missed the refractive index measured below the gap by 3% on average, while Abbe numbers were about a quarter too high, and absorption near the edge was often only half the measured."}, "notes": ["If p, d or f levels of Re form a band edge, spin–orbit coupling mixes them, which can brighten a weak or forbidden transition, though not one that parity forbids, and can shrink the spread between polarisations.", "The onsets share the error of HSE06's gap. In our tests on 35 oxides of early transition metals to which it gave over 4 eV, HSE06's gap was always wider than the measured one, mostly an edge of absorption, by 1.0 eV on average.", "The remaining notes are on the crystal's structure and ground state.", "The gap in r²SCAN is typically 20 to 30% too narrow, by our tests."], "caution": "Some of these results are doubtful; see the notes after them.", "structure": {"cell": {"a": 11.018, "c": 7.823}, "sites": [["Ba", "4b", "1/3", "2/3", 0], ["Ba", "6c", 0.2672, 0, 0.2403], ["Re", "6c", 0.3923, 0, 0.7947], ["O", "6c", 0.2994, 0, 0.6154], ["O", "12d", 0.1301, 0.5523, 0.2558], ["O", "12d", 0.1311, 0.3903, 0.9348], ["Br", "2a", 0, 0, 0.472]], "relaxed_in": "r²SCAN", "starting_structure": "a measured one from the Crystallography Open Database"}, "values": {"refractive_index_at_long_wavelengths": 2.02, "electronic_permittivity": 4.08, "refractive_index_at_589_nm": 2.08, "refractive_index_at_589_nm_by_polarisation": {"across c": 2.11, "along c": 2.02}, "birefringence_at_long_wavelengths": 0.069, "birefringence_at_589_nm": 0.083, "abbe_number": 24, "onset_of_direct_absorption_at_1_per_μm_eV": 4.09, "onset_above_band_gap_eV": 0.06, "onset_of_direct_absorption_at_10_per_μm_eV": 4.69, "direct_absorption_at_589_nm_per_μm": 0, "efficiency_of_an_ideal_solar_cell_0.5_μm_thick_by_direct_absorption_percent": 0.0}, "ground_state": {"method": "r²SCAN", "program": "dft", "energy_above_hull_meV_per_atom": 0, "magnetic_order": "none"}, "notes_on_the_results": {"notes": ["Every transition is moved up by 0.98 eV, which makes the least direct gap 4.05 eV, as in HSE06. That is also its band gap, to within 0.02 eV.", "The transition across r²SCAN's least direct gap, at K, is forbidden or nearly so: its Kane energy 2|p|²/m is under 0.01 eV. The first transition at that point whose mean Kane energy is 1 eV or more lies 0.77 eV higher.", "Some polarisation reaches 1 per μm at 4.09 eV, but from 4.29 to 4.63 eV none does, and only at 4.63 eV do they all. By axis, it is first reached at 4.09 eV across c and 4.63 eV along c. In between, the strongest absorption falls back to 0.40 per μm, at 4.48 eV.", "Up to 11 eV, the mean ε₂, smoothed by 0.1 eV, has 5 peaks, of which the lowest in energy and the most prominent are 6.4 at 4.8 eV, 5.2 at 6.1 eV, 3.4 at 7.3 eV and 5.8 at 9.9 eV.", "Spin–orbit coupling, which is left out, narrows the least direct gap by 0.10 eV, and may move the onsets by as much.", "A weaker band lies below the main absorption, and the onset at 1 per μm may be either's."]}, "run_times": {"this_property": ["HSE06 single point with band energies (48 atoms, 12 k-points, bands at 4 k-points): 1.8 min on 32 vCPUs (Intel Xeon).", "r²SCAN single point with independent-particle optics (48 atoms, 36 k-points, 436 bands, k·p interpolation between the k-points): 90 s on 16 vCPUs (AMD EPYC).", "r²SCAN single point with independent-particle optics (48 atoms, 36 k-points, 1 k-point for the optics, 161 empty bands): 66 s on 16 vCPUs (AMD EPYC).", "Together these used 99 vCPU-minutes."]}}